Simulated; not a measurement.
{"formula": "ZrGeO4", "space_group": "I4_1/a", "property": "core-level shift in X-ray photoemission", "of": {"line": "O 1s", "reference": "IrO₂, in space group 136"}, "method": {"name": "r²SCAN without spin–orbit coupling, with a core electron taken out of one atom in a supercell of 96 atoms, and the valence electrons relaxed (ΔSCF). Our own script subtracts the reference crystal's result", "program": "VASP 6.6.1, with our DFT code and pydefect 0.10.1 for a charged supercell's images", "known_error": "In our tests on 16 lines of oxides with a gap, 11 shifts were 0.4 to 1.5 eV above the measured ones, by 1.1 on average, and the others, which were Ti's and those of the narrow-gap Bi₂O₂Se, were up to 0.8 below them."}, "notes": ["The hole leaves the supercell charged. The screening part includes a correction of +0.45 eV for its periodic images, with the electrons' permittivity of 4.4 to 4.6 that our DFT code gives in r²SCAN.", "Counted from the valence band's top, as the known error's measurements of such crystals are too, a shift tells as much of that top as of the atom's charge. Counted from the Fermi level, as most spectra are, the line would lie higher by up to that top's real distance from the conduction band. The top is r²SCAN's, whose error differs between kinds of state, so a small shift between two crystals with unlike tops may be the functional's.", "A positive shift is a higher binding energy than the reference's. The initial-state part is from the level's depth in the ground state, and the screening part is positive where the hole is screened less well than in the reference. Satellites, vibrations and surfaces are left out.", "The level's depth is from the crystal's own cell, and the screening part from two runs of the supercell with the same settings, with the hole and without. There the hole's atom is a species of its own, and the others may have softer PAW files.", "The reference was calculated at its measured structure.", "The remaining notes are on the crystal's structure and ground state.", "The gap in r²SCAN is typically 20 to 30% too narrow, by our tests."], "structure": {"origin_choice": 2, "cell": {"a": 4.872, "c": 10.595}, "sites": [["Zr", "4a", 0, 0.25, 0.125], ["Ge", "4b", 0, 0.25, 0.625], ["O", "16f", 0.172, 0.0166, 0.2935]], "relaxed_in": "r²SCAN", "starting_structure": "a measured one from the Crystallography Open Database"}, "values": {"binding_energy_from_the_valence_band_top_eV": 528.34, "binding_energy_shift_eV": -1.66, "initial_state_part_eV": -3.39, "screening_part_eV": 1.73, "counted_from": "the valence band's top", "reference_counted_from": "the Fermi level"}, "ground_state": {"method": "r²SCAN", "program": "our DFT code", "energy_above_hull_meV_per_atom": 0, "magnetic_order": "none"}, "run_times": {"this_property": ["Our DFT code, r²SCAN DFPT permittivity and Born charges with their ground state (12 atoms, 75 k-points, 75-point k-mesh for the density and further k-points of its own for the field's response): 5 s on 16 vCPUs (AMD EPYC).", "pydefect, image-charge correction: 2 s on 4 vCPUs (AMD EPYC).", "Its runs, timed or not, include those on its reference."]}}